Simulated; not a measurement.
{"formula": "RbNpH2Br8", "space_group": "P-1", "property": "effective masses", "method": {"name": "r²SCAN+rVV10 without spin–orbit coupling or phonons, as the bare bands' conductivity masses, averaged over each edge's carriers at 300 K", "program": "The DFT code and BoltzTraP2 26.3.1"}, "notes": ["A carrier's mass is the harmonic mean over directions.", "The distance to the next band is the least at one k-point, among the states within 0.1 eV of the edge.", "The moments are held in their order, which a real crystal may have lost at 300 K. Another order, even of nearly the same energy, can halve or double a heavy mass.", "Values are capped at 50 mₑ. A heavier mass is only rough, and the interpolation's noise can make it far too light.", "In reality an actinide's 5f bands are much changed by spin–orbit coupling and by correlation, which are left out, so the figures for any edge that is made of them are only a rough guide.", "The remaining notes are on the crystal's structure and ground state.", "A partly filled 5f shell has several states in r²SCAN, and a calculation can end in one that is up to 0.1 eV per atom above the lowest, with another gap and another ranking of the magnetic orders.", "The ground state's moments on neptunium are the spins alone, without the orbital moments that spin–orbit coupling brings. The real moments on neptunium, and their order, may be quite different, or they may vanish.", "r²SCAN puts the filled 5f levels of neptunium too high and the empty ones too low, so the real gap may be much wider than r²SCAN's, as it was by 1.5 to 2 eV in our tests of three dioxides.", "r²SCAN+rVV10 can choose the wrong magnetic order, or give one to a crystal that really has none."], "caution": "Some of these results are doubtful; see the notes after them.", "structure": {"cell": {"a": 6.711, "b": 6.581, "c": 9.505, "alpha": 80.18, "beta": 75.21, "gamma": 78.04}, "sites": [["Rb", "1a", 0, 0, 0], ["Np", "1b", 0, 0, 0.5], ["H", "2i", 0.2901, 0.5525, 0.7312], ["Br", "2i", 0.2567, 0.09, 0.6462], ["Br", "2i", 0.2447, 0.6303, 0.4643], ["Br", "2i", 0.2277, 0.1613, 0.2425], ["Br", "2i", 0.2991, 0.4938, 0.8827]], "relaxed_in": "r²SCAN+rVV10", "starting_structure": "a calculated one from the Alexandria database"}, "values": {"electron_mass_mₑ": 17, "electron_masses_by_direction_mₑ": {"along b": 6.0, "at 4° from [10−1]": "over 50", "at 22° from [101]": "over 50"}, "electron_mass_within_layers_mₑ": 12, "electron_density_of_states_mass_mₑ": 11, "effective_density_of_conduction_states_at_300_K_per_cm3": 8.6e+20, "distance_to_the_next_conduction_band_of_its_spin_eV": 0.0, "hole_mass_mₑ": 8.6, "hole_masses_by_direction_mₑ": {"along b": 2.9, "at 6° from [10−1]": "over 50", "at 24° from a": "over 50"}, "hole_mass_within_layers_mₑ": 5.8, "hole_density_of_states_mass_mₑ": 7.3, "effective_density_of_valence_states_at_300_K_per_cm3": 5e+20, "distance_to_the_next_valence_band_of_its_spin_eV": 0.22}, "ground_state": {"method": "r²SCAN+rVV10", "program": "dft", "energy_above_hull_meV_per_atom": 43, "magnetic_order": "antiferromagnetic"}, "notes_on_the_results": {"notes": ["Electrons: 6.02 mₑ along b, 83 at 4° from [10−1] and 330 at 22° from [101], with a harmonic mean of 16.5. Within the layers the mass runs from 6.02 mₑ along b to 130 at 10° from c, with a harmonic mean of 11.5, or 10.7 with the heavier counted as 50. Their density-of-states mass, with all bands and valleys, is 10.5 mₑ. At the edge's own wavevector, the next band of its spin lies 0.04 eV higher. Among the states within 0.1 eV of the edge, that vertical distance falls to zero.", "Holes: 2.94 mₑ along b, 160 at 6° from [10−1] and 690 at 24° from a, with a harmonic mean of 8.62. Within the layers the mass runs from 2.94 mₑ along b to 210 at 10° from c, with a harmonic mean of 5.79, or 5.55 with the heavier counted as 50. Their density-of-states mass, with all bands and valleys, is 7.34 mₑ. At the edge's own wavevector, the next band of its spin lies 0.34 eV lower. Among the states within 0.1 eV of the edge, that vertical distance falls to about 0.22 eV.", "HSE06 puts a band edge in another valley, so the masses may differ from these.", "The gap of these bands, 0.91 eV, is well under HSE06's, 1.81, so their edges may be other states than the real ones, or have other shapes.", "The magnetic cell is twice as large as the crystal's primitive cell. That folds the bands, so the next band can be the same one, brought from another wavevector.", "The remaining notes are on the crystal's structure and ground state.", "The crystal's relaxation moved far from the starting structure."], "on_the_method": {"known_error": "We have no test on magnets or on bands as narrow as its electrons' and holes', whose masses depend strongly on the functional, and whose real carriers often hop as small polarons."}}, "run_times": {"this_property": ["r²SCAN+rVV10 single point with band energies, 4 runs (24 atoms, 56 k-points, spin-polarised): from 1.9 min (bands at 38 k-points) to 4.2 min (bands at 320 k-points) on 16 vCPUs (AMD EPYC), summing to 13 min.", "BoltzTraP2, band interpolation and Boltzmann transport (24 atoms, 16 bands, 256 irreducible k-points): 4 s on 4 vCPUs (AMD EPYC).", "Together these used 3.6 vCPU-hours."]}}